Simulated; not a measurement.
{"formula": "Sc2RuAuC", "space_group": "P4/mmm", "property": "orbital make-up of the electronic states", "method": {"name": "r²SCAN, with Löwdin's projections of the states", "program": "our DFT code", "known_error": "In our tests on 61 crystals, our DFT code and VASP agreed within 0.05 eV on a centre and 1 point on a share nine times in ten, but another choice of orbitals often changes a share by 10 to 60% of itself, and typically moves a centre by 0.1 eV, or by 0.3 for an early metal's d and 0.7 for a metal's p."}, "notes": ["Our DFT code projects the states on free atoms' orbitals, made orthogonal by Löwdin's method, and our own script averages over energy, so counts and shares are approximate.", "A shell's centre is the mean energy of the middle 80% of its filled states, over all its element's atoms, and its marks are the means around their 10% and 90% points. Its count includes its share of the bonds, so a formally empty shell has one too.", "Energies are from the Fermi level, and states are counted down to −12 eV, or −17 for Sc 3d and C 2p. A shell may have gaps between its marks, so its centre is a mean and needn't be a level. Weight in a distant band can pull a mark far out, and the centre too.", "Densities of states are of both spins, and are converged to about 5%, except beside narrow peaks and in dips. Those at the Fermi level are averaged over about 0.1 eV, so beside a steep edge they take in its tail.", "The rest of the states lies in shells that aren't named, such as most elements' outer s, or in no orbital, as between the atoms. Most metals' empty p shells aren't projected on, so their neighbours' counts and shares take in part of that weight.", "The d shell of Sc is wide enough to take in part of the neighbours' states, so its weight in the filled states and at the Fermi level can be too high.", "These states are calculated without spin–orbit coupling, which would split Au 5d."], "structure": {"cell": {"a": 4.544, "c": 3.868}, "sites": [["Sc", "2e", 0, 0.5, 0.5], ["Ru", "1a", 0, 0, 0], ["Au", "1c", 0.5, 0.5, 0], ["C", "1b", 0, 0, 0.5]], "relaxed_in": "r²SCAN", "starting_structure": "a calculated one from the Alexandria database"}, "values": {"filled_shells": {"Sc 3d": {"electrons_per_atom": 1.8, "centre_eV": -2.49, "lower_mark_eV": -6.3, "upper_mark_eV": -0.3}, "Ru 4d": {"electrons_per_atom": 7.1, "centre_eV": -2.6, "lower_mark_eV": -5.4, "upper_mark_eV": -0.9}, "Au 5d": {"electrons_per_atom": 9.6, "centre_eV": -4.73, "lower_mark_eV": -5.2, "upper_mark_eV": -3.7}, "C 2p": {"electrons_per_atom": 3.4, "centre_eV": -3.8, "lower_mark_eV": -5.9, "upper_mark_eV": -1.2}}, "states_at_the_fermi_level_per_eV_per_atom": 0.58, "mean_states_per_eV_per_atom_in_ranges_from_the_fermi_level": {"−1.5 to 0 eV": 0.61, "−0.3 to 0 eV": 0.56, "0 to 0.3 eV": 0.4, "0 to 1.5 eV": 0.55}, "shares_at_the_fermi_level_percent": {"Sc 3d": 39, "Ru 4d": 28, "C 2p": 8, "Au 5d": 7, "the rest": 18}, "states_at_the_fermi_level_per_eV_per_atom_of_its_element": {"Sc 3d": 0.56, "Ru 4d": 0.81, "Au 5d": 0.22, "C 2p": 0.23}}, "ground_state": {"method": "r²SCAN", "program": "our DFT code", "energy_above_hull_meV_per_atom": 39, "magnetic_order": "none"}, "notes_on_the_results": {"notes": ["Within 1.5 eV of the Fermi level the density of states, per eV and atom and averaged over about 0.1 eV, is highest (1.11) at the lower end of that range. Within 1.5 eV of the Fermi level it is lowest (0.24) at +0.40 eV."]}, "run_times": {"this_property": ["Our DFT code, r²SCAN single point with density of states (5 atoms, 576 k-points, 3,825-point k-mesh for the density of states): 26 s on 4 vCPUs (AMD EPYC)."]}}